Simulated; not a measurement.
{"formula": "CsHgTaCl6", "space_group": "P312", "property": "effective masses", "method": {"name": "r²SCAN+rVV10 without spin–orbit coupling or phonons, as the bare bands' conductivity masses, averaged over each edge's carriers at 300 K", "program": "The DFT code and BoltzTraP2 26.3.1"}, "notes": ["A carrier's mass is the harmonic mean over directions.", "The distance to the next band is the least at one k-point, among the states within 0.1 eV of the edge.", "A density-of-states mass gives the effective density of states at 300 K, and can lie under the conductivity mass where a band isn't parabolic.", "Spin–orbit coupling on its heavy atoms can change the masses markedly.", "Coordinates of k are in the reciprocal axes of the conventional cell.", "The remaining notes are on the crystal's structure and ground state.", "The gap of a halide in r²SCAN+rVV10 is typically 25 to 35% too narrow, by our tests.", "With spin–orbit coupling a gap in r²SCAN+rVV10 is usually too narrow, so it needn't be nearer the real one than the gap without."], "caution": "Some of these results are doubtful; see the notes after them.", "values": {"electron_mass_mₑ": 5.8, "electron_masses_by_direction_mₑ": {"in the ab plane": 14, "along c": 2.6}, "electron_density_of_states_mass_mₑ": 12, "effective_density_of_conduction_states_at_300_K_per_cm3": 1.1e+21, "conduction_bottom_at": "near k = (0, 0, 0.44)", "distance_to_the_next_conduction_band_eV": 0.0, "hole_mass_mₑ": 14, "hole_masses_by_direction_mₑ": {"in the ab plane": 13, "along c": 17}, "hole_density_of_states_mass_mₑ": 12, "effective_density_of_valence_states_at_300_K_per_cm3": 1e+21, "valence_top_at": "near k = (0.33, 0.33, 0.46)", "distance_to_the_next_valence_band_eV": 1.54}, "structure": {"cell": {"a": 7.971, "c": 5.911}, "sites": [["Cs", "1a", 0, 0, 0], ["Hg", "1d", "1/3", "2/3", 0.5], ["Ta", "1f", "2/3", "1/3", 0.5], ["Cl", "6l", 0.4236, 0.0919, 0.7293]], "relaxed_in": "r²SCAN+rVV10", "starting_structure": "a calculated one from the Alexandria database"}, "ground_state": {"method": "r²SCAN+rVV10", "program": "dft", "energy_above_hull_meV_per_atom": 135, "magnetic_order": "none"}, "notes_on_the_results": {"on_the_method": {"known_error": "We have no test on bands as narrow as its electrons' and holes', whose masses depend strongly on the functional, and whose real carriers often hop as small polarons."}}, "run_times": {"this_property": ["r²SCAN+rVV10 single point with band energies, 2 runs (9 atoms, 36 k-points): 10 s (bands at 1 k-point) and 18 s (bands at 32 k-points) on 4 vCPUs (Intel Xeon).", "r²SCAN+rVV10 single point with band energies, 4 runs (9 atoms, 36 k-points): from 17 s (bands at 179 k-points) to 24 s (bands at 259 k-points) on 16 vCPUs (Intel Xeon), summing to 84 s.", "BoltzTraP2, band interpolation and Boltzmann transport (9 atoms, 4 bands, 430 irreducible k-points): 3 s on 4 vCPUs (AMD EPYC).", "Together these used 24 vCPU-minutes."]}}